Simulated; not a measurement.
{"formula": "CuC4N10H10Cl2", "space_group": "P-1", "property": "Bader charges", "method": {"name": "r²SCAN+rVV10, with Bader's analysis of the density", "program": "our DFT code", "known_error": "In our tests on over 100 crystals, our DFT code's and VASP's mean charges of an element differed by 0.01 e in the median, and by about 0.3 e at most, in perchlorates, where our DFT code's match a calculation with all the electrons."}, "notes": ["Sites are numbered by element in the order of the structure's list, and are given only where an element's atoms differ by 0.05 e or more.", "A Bader charge is not an oxidation state: in a salt it's usually smaller, and in an alloy it also counts how the atoms share the space.", "Our own script averages the atoms' charges, and gives any maximum of the density on a bond between two like atoms of a non-metal or metalloid to those atoms.", "The remaining notes are on the crystal's structure and ground state.", "r²SCAN binds monovalent Cu in halides too weakly against divalent Cu and the metal, by 0.3 to 0.5 eV for each Cu atom in our tests against measurement. So it makes the real CuCl, CuBr and CuI unstable, and halides with less Cu too stable.", "Without a U, the gap in r²SCAN+rVV10 of a compound with moments on an open d shell can be several times too narrow.", "r²SCAN+rVV10 can choose the wrong magnetic order, or give one to a crystal that really has none."], "caution": "The crystal's structure or ground state is in some doubt; see the notes after the results.", "structure": {"cell": {"a": 5.086, "b": 6.175, "c": 8.884, "alpha": 101.04, "beta": 102.18, "gamma": 90.77}, "sites": [["Cu", "1a", 0, 0, 0], ["C", "2i", 0.3086, 0.7361, 0.5327], ["C", "2i", 0.4692, 0.7853, 0.1792], ["N", "2i", 0.156, 0.89, 0.3029], ["N", "2i", 0.2359, 0.8905, 0.1706], ["N", "2i", 0.3388, 0.7894, 0.385], ["N", "2i", 0.3856, 0.2409, 0.9348], ["N", "2i", 0.4605, 0.2796, 0.6838], ["H", "2i", 0.2273, 0.5661, 0.5108], ["H", "2i", 0.1705, 0.8486, 0.5802], ["H", "2i", 0.2502, 0.3602, 0.9242], ["H", "2i", 0.506, 0.7513, 0.6119], ["H", "2i", 0.4939, 0.7358, 0.9556], ["Cl", "2i", 0.0224, 0.6688, 0.8302]], "relaxed_in": "r²SCAN+rVV10", "starting_structure": "a measured one from the Crystallography Open Database"}, "values": {"mean_charges_e": {"Cu": 1.08, "C": 0.94, "N": -0.6, "H": 0.25, "Cl": -0.65}, "charges_of_unlike_sites_e": {"C1": 0.29, "C2": 1.58, "N1": -0.04, "N2": -0.74, "N3": -0.33, "N4": -1.24, "N5": -0.65, "H1": 0.1, "H2": 0.12, "H3": 0.46, "H4": 0.09, "H5": 0.46}, "mean_basin_volumes_Å3": {"Cu": 10.7, "C": 7.3, "N": 12.0, "H": 4.8, "Cl": 29.8}}, "ground_state": {"method": "r²SCAN+rVV10", "program": "our DFT code", "energy_above_hull_meV_per_atom": 254, "magnetic_order": "ferromagnetic", "kind_of_order_is_decided_in_this_method": false}, "notes_on_the_results": {"notes": ["The remaining notes are on the crystal's structure and ground state.", "Its volume ends 5% smaller than in the measured structure from which it began. The calculation leaves out thermal and zero-point expansion.", "The magnetic order is undecided, since the lowest states are too close to rank with confidence.", "The gap depends on the order: in r²SCAN+rVV10 and on the same k-points, another state, with opposed spins and no net moment, has a gap that is 0.07 eV wider."]}, "run_times": {"this_property": ["Our DFT code, r²SCAN+rVV10 single point with Bader charges (27 atoms, 160 k-points, spin-polarised): 40 s on 16 vCPUs (AMD EPYC)."]}}